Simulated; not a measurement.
{"reaction": "[Zn(H₂O)₆]²⁺ + C₃H₁₀N₂ ⇌ [Zn(C₃H₁₀N₂)(H₂O)₄]²⁺ + 2 H₂O", "what": "Binding of C₃H₁₀N₂, to give Zn(II) with 1 × 1,3-diaminopropane, at a net charge of +2", "ligand": {"name": "1,3-diaminopropane", "as_a_neutral_molecule": "C₃H₁₀N₂", "SMILES_without_its_movable_protons,_and_with_its_donors_numbered": "[NH2:1]CCC[NH2:2]"}, "about": "An equilibrium in water at 25 °C and infinite dilution, of the sort that decides what wet etches, cleans and polishes dissolve and keep in solution. A complex here has one central atom, and is given in its lowest form found, with whatever number of bound waters that has. Ions and ligands are crossed to fill series, so many of these species would really precipitate, polymerise or react further, or form too slowly to be seen, and none of that is considered.", "series": ["Binding of C₃H₁₀N₂, to give M(II) with 1 × 1,3-diaminopropane, at a net charge of +2", "Binding of L, with a charge of 0, to give Zn(II) with 1 × L, at a net charge of +2", "Binding of C₃H₁₀N₂, to give Zn(II) with n × 1,3-diaminopropane, at a net charge of +2"], "method": {"solvent": "There are two models of the water, both inside a continuum. The fuller one gives each solute 12 explicit outer waters, beyond any that are bound to its centre. The other has no outer waters. The continuum has no hydrogen bonds, and hydrates small or highly charged ions too weakly, so without outer waters a reaction that neutralises charge is often too favourable by many powers of ten.", "structures": "The learned potential OrbMol-v2, with a cheap continuum and corrections from DFT, searched the number of bound waters, the donors, the protons' places, the shape and the conformation. The lowest forms were then relaxed in B3LYP-D4 by PySCF, in C-PCM water with SMD's radii, with def2-SVP on H to F, def2-TZVP on heavier atoms (less the main groups' f functions), and diffuse functions on N, chalcogens and halogens. They were ranked by their free energy in ωB97M-V, the main method, less 8 kJ/mol for each bound water, which is our estimate of its gain from outer waters. The lowest was given outer waters, as were any close second and any likely form with one or two more bound waters, which may last only among outer ones. The lowest of those was then taken, by that method and the potential's vibrations, or by DFT's own where those were in doubt. It's used in every method. The model with no outer waters uses the form from which that cluster was begun, which needn't be its own lowest. Except under its clusters, a species is described below as it is with no outer waters.", "outer_waters": "The learned potential searched about 250 arrangements of the outer waters on that form, and B3LYP-D4 relaxed the whole of the likeliest cluster in which the solute keeps its protons and ligands. Its vibrations are from one-sided differences of DFT's forces, less the potential's estimate of their anharmonic error. A solute X has the chemical potential of X(H₂O)₁₂, less that of (H₂O)₁₂ at a twelfth of the liquid's concentration. One minimum so stands for the liquid's many arrangements. Bound waters may come off as it relaxes, which leaves more than 12 outer ones, and those further ones are subtracted at water's own chemical potential. The solute's conformation isn't searched again among the waters, so it may keep an inner hydrogen bond that they would really open. A free ligand, or an ion with only water's ligands, usually has the mean of two or three independent searches. Any CCSD(T) value with outer waters is ωB97M-V's, plus what CCSD(T) changes in the reaction without them, in which each proton is for this counted as H₃O⁺ less H₂O. There is none if a species has another form among the waters.", "free_energies": "All methods share the terms for nuclear motion: a rigid rotor with B3LYP-D4's unscaled harmonic vibrations, from differences of its forces, with Grimme's free-rotor entropy for modes under about 100 cm⁻¹. Small imaginary wavenumbers, which waters' nearly free turns often give, count as real. The terms include the spin's multiplicity and the symmetry number, which for a complex and its clusters is that of its donors on the nearest ideal polyhedron, halved if it's chiral and its ligand isn't. A linear complex has the whole molecule's, if that is larger. Other forms, conformers and orbital degeneracy aren't counted. Solutes are at 1 mol/L, and water is the pure liquid.", "energies": "Final energies are single points by PySCF, in the def2-TZVPD basis with density fitting, in SMD's continuum of water at 25 °C, with SMD18's radii for Br and I and at least 2 Å for each metal. Elements past Kr have def2's scalar-relativistic core potentials, and there is no other relativity, no spin–orbit coupling and no counterpoise correction. The second continuum is C-PCM, with 1.2 times the van der Waals radii (1.32 Å for H, and at least 2.4 Å for metals) and no surface tensions. The values in a vacuum are on the same structures. There most ions with two or more negative charges don't bind their last electrons, which only the basis holds in. CCSD(T) is a composite estimate of its basis limit in a vacuum, with ωB97M-V's solvation energy added: Hartree–Fock in quadruple zeta, MP2's correlation extrapolated from triple and quadruple zeta (both by PySCF), and Psi4's DLPNO-CCSD(T) less its local MP2 in triple zeta, with its normal cut-offs, but for a tight one on pairs and looser ones on triples. The bases are jun-cc-pV(n+d)Z for H, B to F and Al to Cl, cc-pwCVnZ for the d block, and aug-cc-pwCVnZ less its highest diffuse shell for the heavier p block, with core potentials from Cu on. The d block's outer cores and the heavier p block's d shells are correlated, and other cores are frozen. On 14 small reactions of ours, the local approximation was 0.014 eV (0.6% of their mean size) from canonical CCSD(T) on average, and at most 0.04 eV (3%), and bound every complex a little too weakly.", "water": "With outer waters, a water molecule's chemical potential is the step from (H₂O)₁₂ to (H₂O)₁₃, by the means of about 16 searches of each. Without them, it's that of one molecule in the continuum, at 55.34 mol/L.", "properties": "Charges, spins and Wiberg's bond orders are of ωB97M-V's orbitals in SMD, in intrinsic atomic orbitals that are built on the free atoms' Hartree–Fock orbitals. The frontier levels are that calculation's too, where the lowest empty one is often a diffuse state, and the dipole is about the centre of mass.", "tests": "Of 464 species that were searched again with twice the starts, 13 came out over 14 kJ/mol lower with outer waters, which is 2.5 powers of ten in a constant, and 13 as much higher. The largest fall was 25 kJ/mol. Of 925 searches of outer waters on ions that had several, 1 ended over 25 kJ/mol above their middle one, or the lower of two. Such a stray is left out, but wouldn't be noticed in a complex with a ligand, which nearly always has only one. In 189 reactions with no outer waters, ωB97M-V/def2-QZVPPD was 2.9 kJ/mol from the main method on average (4.2% of their free energies' mean size). In 189 reactions with no outer waters, ωB97M-V by Psi4 was 0.9 kJ/mol from the main method on average (1.3% of their free energies' mean size).", "runs": "The runs below include those on rival forms, whose warnings needn't apply to the forms that are used."}, "results": [{"model": "with 12 outer waters", "equation": "[Zn(H₂O)₆]²⁺ + C₃H₁₀N₂ ⇌ [Zn(C₃H₁₀N₂)(H₂O)₄]²⁺ + 2 H₂O", "known_error": "Against 553 binding constants that were measured, or follow from measured constants, ωB97M-V's values with 12 outer waters were 2.5 powers of ten off on average (50% of their mean size), with a mean error of +1.8. The other methods' average misses were: PBE0-D3(BJ) 3.3, r²SCAN-D4 2.9, CCSD(T) 2.5 (on 131). Between like-charged cases that differ only in the ion or the ligand, the 2741 changes were off by 67% of their measured mean size, and 92% of the 1754 of a power of ten or more had the right sign. Within one oxidation state, the 2708 changes were off by 67% of their measured mean size, and 92% of the 1736 of a power of ten or more had the right sign. The check of ωB97M-V, whose marks were 2 powers of ten, 50% and 85%, was missed. For the 172 with a ligand that we class, like this one, as binding by two donors, the mean error was +2.3, with a standard deviation of 1.8. For the 78 with this case's charges, the mean error was +2.4, with a standard deviation of 1.8. For the 45 with this ion, the mean error was +2.7, with a standard deviation of 2.1. For the 2 with this ligand, the mean error was +3.4.", "scatter": "Independent searches of one solute's outer waters scatter by about 6 kJ/mol, which here is a standard deviation of about 1.3 in the value.", "log₁₀ K of binding": {"ωB97M-V": 8.7, "PBE0-D3(BJ)": 9.5, "r²SCAN-D4": 7.5, "CCSD(T)": 9.2}, "agreement": "The 4 methods agree in sign, and span 2.0, or 23% of ωB97M-V's value. They share the structures and the model of the water, whose errors aren't in that spread."}, {"model": "with no outer waters", "equation": "[Zn(H₂O)₆]²⁺ + C₃H₁₀N₂ ⇌ [Zn(C₃H₁₀N₂)(H₂O)₄]²⁺ + 2 H₂O", "known_error": "Against 553 binding constants that were measured, or follow from measured constants, ωB97M-V's values with no outer waters were 9.3 powers of ten off on average (185% of their mean size), with a mean error of +9.3. The other methods' average misses were: PBE0-D3(BJ) 10.0, r²SCAN-D4 10.1, LC-ωPBE-D3(BJ) 10.4, CCSD(T) 9.1 (on 188). Between like-charged cases that differ only in the ion or the ligand, the 2741 changes were off by 121% of their measured mean size, and 93% of the 1754 of a power of ten or more had the right sign. Within one oxidation state, the 2708 changes were off by 120% of their measured mean size, and 93% of the 1736 of a power of ten or more had the right sign. The check of ωB97M-V, whose marks were 2 powers of ten, 50% and 85%, was missed. For the 172 with a ligand that we class, like this one, as binding by two donors, the mean error was +9.8, with a standard deviation of 4.6. For the 78 with this case's charges, the mean error was +4.3, with a standard deviation of 3.5. For the 45 with this ion, the mean error was +8.0, with a standard deviation of 5.3. For the 2 with this ligand, the mean error was +6.6.", "log₁₀ K of binding": {"ωB97M-V": 11.0, "PBE0-D3(BJ)": 12.1, "r²SCAN-D4": 10.7, "LC-ωPBE-D3(BJ)": 13.2, "CCSD(T)": 11.5}, "agreement": "The 5 methods agree in sign, and span 2.5, or 23% of ωB97M-V's value. They share the structures and the model of the water, whose errors aren't in that spread.", "in_another_continuum": {"ωB97M-V in C-PCM": 12.8}}], "free_energy's_parts_kJ_per_mol": {"ωB97M-V energy in a vacuum": -115.0, "ωB97M-V SMD solvation": 49.0, "B3LYP-D4 nuclear motion, with spin and symmetry": 3.3, "total with no outer waters": -62.7, "ωB97M-V change to the model with outer waters": 13.1, "total with 12 outer waters": -49.6}, "species": [{"species": "[Zn(H₂O)₆]²⁺", "spin": "singlet", "coordination_number": 6, "shape": "octahedral", "bonds_to_the_centre": [{"donor": "H₂O", "B3LYP-D4_lengths_Å": [2.12, 2.12, 2.121, 2.125, 2.128, 2.128], "ωB97M-V_bond_orders": [0.11, 0.11, 0.11, 0.11, 0.11, 0.11]}], "ωB97M-V_charges_e": {"Zn": 1.58, "H₂O, on average": 0.07}, "most_positive_proton": {"on": "O", "ωB97M-V_charge_e": 0.436, "B3LYP-D4_bond_length_Å": 0.971}, "ωB97M-V_levels_eV": {"highest filled": -12.048, "lowest empty": 0.319}, "ωB97M-V_dipole_D": 6.14, "ωB97M-V_SMD_solvation_energy_kJ_per_mol": -912.2, "CCSD_T1_diagnostic": 0.0096, "B3LYP-D4_zero_point_energy_kJ_per_mol": 382.4, "B3LYP-D4_symmetric_stretch_of_the_bonds_to_the_centre_cm⁻¹": 347, "symmetry_number": 24, "searched": {"relaxations by the learned potential": 264, "constitutions ranked by DFT": 9, "forms that DFT began to relax": 6}, "other_forms": [{"form": "[Zn(H₂O)₅]²⁺", "spin": "singlet", "shape": "trigonal bipyramidal", "donors": {"H₂O": 5}, "free_energy_above_it_with_no_outer_waters_kJ_per_mol": {"ωB97M-V": 15.4, "PBE0-D3(BJ)": 12.4, "r²SCAN-D4": 18.5, "LC-ωPBE-D3(BJ)": 10.0}}], "its_clusters_with_outer_waters": [{"hydrogen_bonds_given_to_the_outer_waters": 12, "hydrogen_bonds_taken_from_them": 5, "ωB97M-V_charge_on_them_e": 0.56, "B3LYP-D4_bonds_to_the_centre_Å": {"H₂O": [2.102, 2.126, 2.15, 2.161, 2.169, 2.171]}, "ωB97M-V_chemical_potential_less_that_with_no_outer_waters_kJ_per_mol": -14.2}, {"hydrogen_bonds_given_to_the_outer_waters": 12, "hydrogen_bonds_taken_from_them": 5, "ωB97M-V_charge_on_them_e": 0.54, "B3LYP-D4_bonds_to_the_centre_Å": {"H₂O": [2.125, 2.137, 2.139, 2.141, 2.162, 2.184]}, "ωB97M-V_chemical_potential_less_that_with_no_outer_waters_kJ_per_mol": -15.3}, {"hydrogen_bonds_given_to_the_outer_waters": 11, "hydrogen_bonds_taken_from_them": 4, "ωB97M-V_charge_on_them_e": 0.56, "B3LYP-D4_bonds_to_the_centre_Å": {"H₂O": [2.119, 2.123, 2.126, 2.138, 2.162, 2.198]}, "ωB97M-V_chemical_potential_less_that_with_no_outer_waters_kJ_per_mol": -17.9}]}, {"species": "C₃H₁₀N₂", "spin": "singlet", "most_positive_proton": {"on": "N", "ωB97M-V_charge_e": 0.289, "B3LYP-D4_bond_length_Å": 1.022}, "ωB97M-V_most_negative_donor's_charge_e": -0.72, "ωB97M-V_levels_eV": {"highest filled": -8.864, "lowest empty": 1.436}, "ωB97M-V_dipole_D": 2.44, "ωB97M-V_SMD_solvation_energy_kJ_per_mol": -39.0, "CCSD_T1_diagnostic": 0.009, "B3LYP-D4_zero_point_energy_kJ_per_mol": 362.8, "symmetry_number": 2, "searched": {"relaxations by the learned potential": 132, "constitutions ranked by DFT": 1, "forms that DFT began to relax": 5}, "its_clusters_with_outer_waters": [{"hydrogen_bonds_given_to_the_outer_waters": 0, "hydrogen_bonds_taken_from_them": 2, "ωB97M-V_charge_on_them_e": -0.26, "ωB97M-V_chemical_potential_less_that_with_no_outer_waters_kJ_per_mol": 13.5}, {"hydrogen_bonds_given_to_the_outer_waters": 0, "hydrogen_bonds_taken_from_them": 2, "ωB97M-V_charge_on_them_e": -0.23, "ωB97M-V_chemical_potential_less_that_with_no_outer_waters_kJ_per_mol": 12.5}, {"hydrogen_bonds_given_to_the_outer_waters": 1, "hydrogen_bonds_taken_from_them": 2, "ωB97M-V_charge_on_them_e": -0.23, "ωB97M-V_chemical_potential_less_that_with_no_outer_waters_kJ_per_mol": 10.0}]}, {"species": "[Zn(C₃H₁₀N₂)(H₂O)₄]²⁺", "spin": "singlet", "coordination_number": 6, "shape": "octahedral", "opposite_each_other": ["H₂O and H₂O", "H₂O and amine N of C₃H₁₀N₂", "H₂O and amine N of C₃H₁₀N₂"], "bonds_to_the_centre": [{"donor": "amine N of C₃H₁₀N₂", "B3LYP-D4_lengths_Å": [2.101, 2.104], "ωB97M-V_bond_orders": [0.16, 0.17]}, {"donor": "H₂O", "B3LYP-D4_lengths_Å": [2.188, 2.189, 2.204, 2.208], "ωB97M-V_bond_orders": [0.09, 0.1, 0.09, 0.1]}], "ωB97M-V_charges_e": {"Zn": 1.54, "C₃H₁₀N₂": 0.22, "H₂O, on average": 0.06}, "most_positive_proton": {"on": "O", "ωB97M-V_charge_e": 0.431, "B3LYP-D4_bond_length_Å": 0.971}, "ωB97M-V_levels_eV": {"highest filled": -9.996, "lowest empty": 0.402}, "ωB97M-V_dipole_D": 7.29, "ωB97M-V_SMD_solvation_energy_kJ_per_mol": -840.6, "CCSD_T1_diagnostic": 0.0095, "B3LYP-D4_zero_point_energy_kJ_per_mol": 632.8, "symmetry_number": 2, "searched": {"relaxations by the learned potential": 176, "constitutions ranked by DFT": 14, "forms that DFT began to relax": 9}, "other_forms": [{"form": "[Zn(C₃H₁₀N₂)(H₂O)₃]²⁺", "spin": "singlet", "shape": "trigonal bipyramidal", "donors": {"amine N of C₃H₁₀N₂": 2, "H₂O": 3}, "free_energy_above_it_with_no_outer_waters_kJ_per_mol": {"ωB97M-V": 1.2, "PBE0-D3(BJ)": -1.5, "r²SCAN-D4": 3.5, "LC-ωPBE-D3(BJ)": -5.4}}, {"form": "[Zn(C₃H₁₀N₂)(H₂O)₂]²⁺", "spin": "singlet", "shape": "tetrahedral", "donors": {"amine N of C₃H₁₀N₂": 2, "H₂O": 2}, "free_energy_above_it_with_no_outer_waters_kJ_per_mol": {"ωB97M-V": 6.3, "PBE0-D3(BJ)": -0.2, "r²SCAN-D4": 11.0, "LC-ωPBE-D3(BJ)": -6.6}}], "B3LYP-D4_harmonic_wavenumbers_cm⁻¹": "64 66 72 77 89 108 112 122 128 134 138 145 162 190 196 205 222 263 296 326 343 376 391 395 397 408 413 463 512 520 542 559 579 629 807 888 912 951 1017 1068 1077 1090 1132 1152 1247 1296 1321 1338 1378 1419 1425 1430 1467 1480 1575 1578 1582 1584 1588 1598 3027 3042 3043 3090 3098 3102 3467 3471 3536 3538 3750 3752 3753 3756 3828 3828 3830 3833", "B3LYP-D4_atoms_Å": "Zn 0.000 0.000 0.000; N 0.080 1.617 1.344; C -1.228 2.211 1.715; C -2.203 1.183 2.285; C -2.758 0.164 1.291; N -1.740 -0.819 0.847; H 0.552 1.292 2.193; H 0.686 2.345 0.958; H -1.076 3.016 2.453; H -1.655 2.673 0.811; H -3.059 1.736 2.702; H -1.733 0.656 3.135; H -3.137 0.681 0.396; H -3.610 -0.364 1.751; H -1.454 -1.391 1.647; H -2.167 -1.471 0.184; O 1.817 0.665 -1.064; O 0.087 -1.622 -1.468; O -1.096 1.073 -1.561; O 1.343 -1.250 1.221; H 1.777 1.593 -1.346; H 2.616 0.603 -0.516; H 0.954 -1.694 -1.899; H -0.098 -2.508 -1.117; H -1.233 2.020 -1.399; H -0.683 1.021 -2.438; H 1.927 -0.771 1.830; H 1.932 -1.827 0.708", "forms_compared_with_outer_waters": {"about": "Each is from its own search, and as DFT left it. Their free energies are by ωB97M-V and the learned potential's vibrations, and are unsure by about 10 kJ/mol. ", "forms": [{"form": "[Zn(C₃H₁₀N₂)(H₂O)₄]²⁺", "spin": "singlet", "shape": "octahedral", "donors": {"amine N of C₃H₁₀N₂": 2, "H₂O": 4}, "free_energy_kJ_per_mol": 0}, {"form": "[Zn(C₃H₁₀N₂)(H₂O)₃]²⁺", "spin": "singlet", "shape": "square pyramidal", "donors": {"amine N of C₃H₁₀N₂": 2, "H₂O": 3}, "free_energy_kJ_per_mol": 7}]}, "its_clusters_with_outer_waters": [{"hydrogen_bonds_given_to_the_outer_waters": 10, "hydrogen_bonds_taken_from_them": 3, "ωB97M-V_charge_on_them_e": 0.39, "B3LYP-D4_bonds_to_the_centre_Å": {"amine N of C₃H₁₀N₂": [2.119, 2.121], "H₂O": [2.176, 2.182, 2.217, 2.232]}, "ωB97M-V_chemical_potential_less_that_with_no_outer_waters_kJ_per_mol": -8.8}], "the_first_cluster's_B3LYP-D4_atoms_Å": "Zn 0.000 0.000 0.000; N 0.087 1.623 1.360; C -1.157 2.409 1.529; C -2.366 1.547 1.887; C -2.913 0.671 0.761; N -2.022 -0.467 0.435; H 0.365 1.241 2.267; H 0.843 2.259 1.091; H -1.011 3.173 2.312; H -1.346 2.944 0.586; H -3.175 2.226 2.199; H -2.132 0.923 2.768; H -3.039 1.273 -0.151; H -3.910 0.296 1.045; H -2.031 -1.133 1.212; H -2.409 -0.978 -0.362; O 2.071 0.315 -0.726; O -0.037 -1.777 -1.351; O -0.615 1.288 -1.651; O 0.844 -1.318 1.512; H 2.060 1.098 -1.324; H 2.691 0.577 0.002; H 0.878 -1.985 -1.657; H -0.331 -2.591 -0.872; H 0.122 1.861 -1.951; H -0.898 0.744 -2.422; H 1.461 -0.894 2.162; H 1.359 -2.073 1.136; O 2.165 -3.530 0.500; H 2.435 -3.140 -0.364; H 1.287 -3.937 0.338; O 2.295 0.240 5.809; H 1.377 0.079 6.080; H 2.442 1.181 6.000; O 1.718 2.736 -1.987; H 2.223 3.116 -2.721; H 2.030 3.185 -1.161; O 2.462 3.549 0.494; H 3.007 2.802 0.837; H 2.949 4.357 0.713; O 3.792 -2.911 2.692; H 3.707 -3.587 3.381; H 3.205 -3.213 1.962; O -1.225 -2.819 2.480; H -1.038 -3.295 3.303; H -0.437 -2.247 2.314; O 2.761 -0.416 3.178; H 3.200 -1.302 3.155; H 2.595 -0.190 4.124; O 2.636 -2.122 -1.794; H 3.143 -2.197 -2.636; H 2.659 -1.180 -1.508; O -0.581 -4.029 0.110; H -1.138 -4.764 -0.184; H -0.936 -3.738 0.986; O 4.037 -2.464 -4.147; H 3.576 -2.120 -4.929; H 4.900 -2.021 -4.161; O 3.691 1.210 1.268; H 3.419 0.664 2.053; H 4.647 1.084 1.168; O -1.483 -0.655 -3.383; H -0.990 -1.223 -2.743; H -1.050 -0.796 -4.238"}], "run_times": ["a search by a learned potential (OrbMol-v2, with a cheap continuum), with single points by B3LYP-D4 in C-PCM water in PySCF, 3 runs (3 to 22 atoms): 18 to 226 s each on 8 vCPUs (AMD EPYC).", "relaxation of the likeliest forms by B3LYP-D4 in C-PCM water, in PySCF, 2 runs (19 to 31 atoms): 412 to 1,717 s each on 8 vCPUs (AMD EPYC).", "a search by a learned potential (OrbMol-v2, with a cheap continuum), with single points and forces by B3LYP-D4 in C-PCM water in PySCF, 2 runs (19 to 31 atoms): 164 to 567 s each on 8 vCPUs (AMD EPYC).", "relaxation of the likeliest forms by B3LYP-D4 in C-PCM water, in PySCF, 2 runs (3 to 15 atoms): 17 to 188 s each on 4 vCPUs (AMD EPYC).", "vibrations by B3LYP-D4 in C-PCM water, in PySCF, 2 runs (3 to 15 atoms): 5 to 231 s each on 4 vCPUs (AMD EPYC).", "def2-TZVPD single points in PySCF, in four functionals in SMD water, and in ωB97M-V also in C-PCM and a vacuum, 12 runs (3 to 28 atoms): 11 to 1,022 s each on 4 vCPUs (AMD EPYC, Intel Xeon).", "vibrations by B3LYP-D4 in C-PCM water, in PySCF, 5 runs (16 to 28 atoms): 155 to 906 s each on 16 vCPUs (AMD EPYC).", "a search of outer waters by a learned potential (OrbMol-v2, with a cheap continuum), 8 runs (51 to 64 atoms): 774 to 1,228 s each on 32 vCPUs (AMD EPYC).", "relaxation with outer waters by B3LYP-D4 in C-PCM water, in PySCF, 8 runs (51 to 64 atoms): 582 to 1,292 s each on 16 vCPUs (AMD EPYC).", "vibrations with outer waters by B3LYP-D4 in C-PCM water, in PySCF, 12 runs (51 to 64 atoms): 1,772 to 2,656 s each on 32 vCPUs (AMD EPYC, Intel Xeon).", "def2-TZVPD single points in PySCF, in three functionals in SMD water, 6 runs (51 to 55 atoms): 637 to 1,275 s each on 16 vCPUs (AMD EPYC, Intel Xeon).", "def2-TZVPD single points in PySCF, in three functionals in SMD water, 2 runs (61 to 64 atoms): 665 to 916 s each on 32 vCPUs (AMD EPYC)."]}